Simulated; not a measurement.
{"formula": "Ba2MnNbS6", "space_group": "Fm-3m", "property": "band gap", "method": {"name": "HSE06, without phonons or spin–orbit coupling", "program": "dft", "known_error": "In our tests HSE06 left no gap in two magnets that are measured to have one of about 1 eV or more."}, "notes": ["The calculation keeps the crystal's symmetry, so it could miss a gap that needs orbitals or charges to order, or atoms to pair.", "The remaining notes are on the crystal's structure and ground state.", "Without a U, r²SCAN can turn an insulating sulfide or selenide with moments into a metal, as r²SCAN did GaV₄S₈ in our tests, though most such metals had no gap in HSE06 either.", "r²SCAN can give a metal moments that are too large, or that the real one lacks, and can choose the wrong order."], "values": {"band_gap_eV": 0.0}, "structure": {"cell": {"a": 9.712}, "sites": [["Ba", "8c", 0.25, 0.25, 0.25], ["Mn", "4a", 0, 0, 0], ["Nb", "4b", 0.5, 0.5, 0.5], ["S", "24e", 0.2495, 0, 0]], "relaxed_in": "r²SCAN", "starting_structure": "a calculated one from the Open Quantum Materials Database"}, "ground_state": {"method": "r²SCAN", "program": "dft", "energy_above_hull_meV_per_atom": 74, "band_gap_eV": 0.0, "magnetic_order": "antiferromagnetic"}, "run_times": {"this_property": ["HSE06 single point with band energies (20 atoms, 32 k-points, bands at 4 k-points, spin-polarised): 67 s on 16 vCPUs (AMD EPYC).", "HSE06 single point with band energies (20 atoms, 32 k-points, bands at 4 k-points, spin-polarised): 53 s on 32 vCPUs (AMD EPYC).", "PBEsol+U single point, 2 runs (20 atoms, 8 k-points, spin-polarised): 9 to 11 s each on 4 vCPUs (AMD EPYC).", "PBEsol+U search for the lowest filling of the orbitals (20 atoms, 8 k-points, spin-polarised, light settings): 7 s on 4 vCPUs (AMD EPYC).", "Together these used 48 vCPU-minutes."]}}